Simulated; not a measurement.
{"formula": "CoIr2", "space_group": "Cmcm", "property": "plasma frequency and Fermi velocity", "method": {"name": "r²SCAN", "program": "The DFT code and BoltzTraP2 26.3.1", "known_error": "In our tests on 28 metals, its plasma frequencies missed the measured ones by 13% in the median and were mostly too high, most of all in the magnets Fe and FeSn, at 1.7 and 2.6 times the measured."}, "notes": ["BoltzTraP2 interpolated the bands from 2616 irreducible k-points. The sums over the Fermi surface are at 300 K, without spin–orbit coupling. The plasma frequency is Drude's, unscreened. All electrons are taken to have one mean free path λ, which isn't calculated. Correlations that make electrons heavier are left out.", "These are the figures of the magnetic order that is given, and can change much with that order.", "The remaining notes are on the crystal's structure and ground state.", "r²SCAN puts the magnetic metals Cr, Fe and Co too low in energy beside many of their compounds, so one that has been made can seem unstable, most of all where that element is among its competing phases.", "r²SCAN can give a metal moments that are too large, or that the real one lacks, and can choose the wrong order."], "values": {"plasma_frequency_eV": 3.87, "rms_fermi_velocity_1e5_m_per_s": 3.15, "resistivity_times_mean_free_path_1e-16_ohm_m2": 11.3, "lowest_plasma_frequency_eV": 3.35, "highest_plasma_frequency_eV": 4.17, "resistivity_times_mean_free_path_along_best_axis_1e-16_ohm_m2": 9.91, "resistivity_times_mean_free_path_along_worst_axis_1e-16_ohm_m2": 14.2}, "structure": {"cell": {"a": 3.738, "b": 11.285, "c": 3.768}, "sites": [["Co", "4c", 0, 0.0782, 0.25], ["Ir", "4c", 0, 0.417, 0.25], ["Ir", "4c", 0, 0.7531, 0.25]], "relaxed_in": "r²SCAN", "starting_structure": "a calculated one from the Alexandria database"}, "ground_state": {"method": "r²SCAN", "program": "dft", "energy_above_hull_meV_per_atom": 33, "magnetic_order": "antiferromagnetic"}, "notes_on_the_results": {"notes": ["The plasma frequency is 4.17 eV along c, 4.03 along a and 3.35 along b, with a root mean square of 3.87. On their own k-mesh, these sums have 0.77 states per eV and atom at the Fermi level.", "The resistivity times λ is 9.91 × 10⁻¹⁶ Ω m² along c, 10.5 along a and 14.2 along b, with a harmonic mean of 11.3."]}, "run_times": {"this_property": ["r²SCAN single point with band energies, 14 runs (12 atoms, 640 k-points, spin-polarised): from 33 s (bands at 140 k-points) to 66 s (bands at 436 k-points) on 16 vCPUs, summing to 11 min.", "BoltzTraP2, band interpolation and Boltzmann transport, 4 runs (12 atoms, 24 bands): from 6 s (358 irreducible k-points) to 42 s (2,616 irreducible k-points) on 4 vCPUs (AMD EPYC), summing to 64 s.", "Together these used 3.1 vCPU-hours."]}}